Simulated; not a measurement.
{"formula": "HfCo2Zn", "space_group": "P4/mmm", "property": "orbital make-up of the electronic states", "method": {"name": "r²SCAN, with Löwdin's projections of the states", "program": "our DFT code", "known_error": "In our tests on 61 crystals, our DFT code and VASP agreed within 0.05 eV on a centre and 1 point on a share nine times in ten, but another choice of orbitals often changes a share by 10 to 60% of itself, and typically moves a centre by 0.1 eV, or by 0.3 for an early metal's d and 0.7 for a metal's p."}, "notes": ["Our DFT code projects the states on free atoms' orbitals, made orthogonal by Löwdin's method, and our own script averages over energy, so counts and shares are approximate.", "A shell's centre is the mean energy of the middle 80% of its filled states, over all its element's atoms, and its marks are the means around their 10% and 90% points. Its count includes its share of the bonds, so a formally empty shell has one too.", "In our tests against measurement (in arXiv:1505.05245 and arXiv:2007.11150), r²SCAN put the d states of Zn and Cd 1.6 to 3.2 eV too high.", "Energies are from the Fermi level, and states are counted down to −12 eV, or −17 for Hf 5d and Zn 3d. A shell may have gaps between its marks, so its centre is a mean and needn't be a level. Weight in a distant band can pull a mark far out, and the centre too.", "Densities of states are of both spins, and are converged to about 5%, except beside narrow peaks and in dips. Those at the Fermi level are averaged over about 0.1 eV, so beside a steep edge they take in its tail.", "The rest of the states lies in shells that aren't named, such as most elements' outer s, or in no orbital, as between the atoms. Most metals' empty p shells aren't projected on, so their neighbours' counts and shares take in part of that weight.", "These states are calculated without spin–orbit coupling, which would split Hf 5d.", "The remaining notes are on the crystal's structure and ground state.", "r²SCAN puts the magnetic metals Cr, Fe and Co too low in energy beside many of their compounds, so one that has been made can seem unstable, most of all where that element is among its competing phases.", "r²SCAN can give a metal moments that are too large, or that the real one lacks, and can choose the wrong order."], "caution": "The crystal's structure or ground state is in some doubt; see the notes after the results.", "structure": {"cell": {"a": 4.088, "c": 3.216}, "sites": [["Hf", "1a", 0, 0, 0], ["Co", "2e", 0, 0.5, 0.5], ["Zn", "1c", 0.5, 0.5, 0]], "relaxed_in": "r²SCAN", "starting_structure": "a calculated one from the Open Quantum Materials Database"}, "values": {"filled_shells": {"Hf 5d": {"electrons_per_atom": 3.4, "centre_eV": -2.87, "lower_mark_eV": -5.6, "upper_mark_eV": -0.9}, "Co 3d": {"electrons_per_atom": 8.0, "centre_eV": -2.04, "lower_mark_eV": -3.6, "upper_mark_eV": -0.8}, "Zn 3d": {"electrons_per_atom": 9.9, "centre_eV": -7.29, "lower_mark_eV": -7.5, "upper_mark_eV": -6.9}}, "states_at_the_fermi_level_per_eV_per_atom": 0.087, "mean_states_per_eV_per_atom_in_ranges_from_the_fermi_level": {"−1.5 to 0 eV": 1.06, "−0.3 to 0 eV": 0.13, "0 to 0.3 eV": 0.28, "0 to 1.5 eV": 0.61}, "shares_at_the_fermi_level_percent": {"Co 3d": 52, "Hf 5d": 25, "Zn 3d": 1, "the rest": 22}, "states_at_the_fermi_level_per_eV_per_atom_of_its_element": {"Hf 5d": 0.086, "Co 3d": 0.09, "Zn 3d": 0.004}}, "ground_state": {"method": "r²SCAN", "program": "our DFT code", "energy_above_hull_meV_per_atom": 73, "magnetic_order": "antiferromagnetic"}, "notes_on_the_results": {"notes": ["Within 1.5 eV of the Fermi level the density of states, per eV and atom and averaged over about 0.1 eV, is highest (1.88) at the lower end of that range. Within 1.5 eV of the Fermi level it is lowest (0.072) at −0.05 eV.", "The remaining notes are on the crystal's structure and ground state.", "Another structure of this formula, one from the Materials Project in space group Fm-3m, lies 43 meV per atom below the crystal."]}, "run_times": {"this_property": ["Our DFT code, r²SCAN single point with density of states (8 atoms, 486 k-points, 2,560-point k-mesh for the density of states, spin-polarised): 31 s on 16 vCPUs (AMD EPYC)."]}}